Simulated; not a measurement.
{"formula": "MgFeAs", "space_group": "P4/nmm", "property": "plasma frequency and Fermi velocity", "method": {"name": "r²SCAN", "program": "The DFT code and BoltzTraP2 26.3.1", "known_error": "In our tests on 28 metals, its plasma frequencies missed the measured ones by 13% in the median and were mostly too high, most of all in the magnets Fe and FeSn, at 1.7 and 2.6 times the measured."}, "notes": ["BoltzTraP2 interpolated the bands from 12495 irreducible k-points. The sums over the Fermi surface are at 300 K, without spin–orbit coupling. The plasma frequency is Drude's, unscreened. All electrons are taken to have one mean free path λ, which isn't calculated. Correlations that make electrons heavier are left out.", "These are the figures of the magnetic order that is given, and can change much with that order.", "The remaining notes are on the crystal's structure and ground state.", "r²SCAN puts the magnetic metals Cr, Fe and Co too low in energy beside many of their compounds, so one that has been made can seem unstable, most of all where that element is among its competing phases.", "In square sheets of Fe in tetrahedra, r²SCAN gives moments that are too large, and often a gap. Real crystals with such sheets are mostly metals, with smaller moments or, as in FeSe and LiFeAs, no magnetic order.", "r²SCAN can give a metal moments that are too large, or that the real one lacks, and can choose the wrong order."], "caution": "Some of these results are doubtful; see the notes after them.", "values": {"plasma_frequency_eV": 0.5, "rms_fermi_velocity_1e5_m_per_s": 2.7, "resistivity_times_mean_free_path_1e-16_ohm_m2": 573, "lowest_plasma_frequency_eV": 0.01, "highest_plasma_frequency_eV": 0.62, "resistivity_times_mean_free_path_along_best_axis_1e-16_ohm_m2": 382, "resistivity_times_mean_free_path_along_worst_axis_1e-16_ohm_m2": null}, "structure": {"origin_choice": 2, "cell": {"a": 3.847, "c": 6.565}, "sites": [["Mg", "2c", 0.25, 0.25, 0.331], ["Fe", "2a", 0.75, 0.25, 0], ["As", "2c", 0.25, 0.25, 0.7417]], "relaxed_in": "r²SCAN", "starting_structure": "a calculated one from the Alexandria database"}, "ground_state": {"method": "r²SCAN", "program": "dft", "energy_above_hull_meV_per_atom": 54, "magnetic_order": "antiferromagnetic"}, "notes_on_the_results": {"notes": ["The plasma frequency is 0.62 eV in the ab plane and 0.01 along c, with a root mean square of 0.50. On their own k-mesh, these sums have 0.022 states per eV and atom at the Fermi level.", "The resistivity times λ is 382 × 10⁻¹⁶ Ω m² in the ab plane and over 100000 along c, with a harmonic mean of 573. A product of over 999 isn't given as a value, since it is only rough, and the k-mesh's noise can make it far too low.", "These figures aren't quite converged: between the two densest k-meshes that were used, the lowest, the middle and the highest plasma frequency differ by 0.00, 0.03 and 0.03 eV, and their root mean square by 4%.", "A plasma frequency under 0.2 eV may be mostly the k-mesh's noise.", "In this method it has few carriers, whose number rests on a slight overlap of the bands, so these figures are only rough."]}, "run_times": {"this_property": ["r²SCAN single point with band energies, 35 runs (12 atoms, 484 k-points, spin-polarised): from 21 s (bands at 585 k-points) to 1.7 min (bands at 320 k-points) on 16 vCPUs, summing to 32 min.", "BoltzTraP2, band interpolation and Boltzmann transport, 5 runs (12 atoms, 8 bands): from 2 s (270 irreducible k-points) to 21 s (1,755 irreducible k-points) on 4 vCPUs, summing to 34 s.", "BoltzTraP2, band interpolation and Boltzmann transport, 2 runs (12 atoms, 8 bands): 1.8 min (4,500 irreducible k-points) and 12 min (12,495 irreducible k-points) on 32 vCPUs (AMD EPYC).", "Together these used 16 vCPU-hours."]}}